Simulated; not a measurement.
{"formula": "HfP2S6", "space_group": "Fdd2", "property": "point defect", "of": {"defect": "Cl on S's site", "site": ["S", "16b", 0.012, 0.2726, 0.331]}, "method": {"name": "r²SCAN+rVV10 supercell at one k-point, searched from several starting structures in PBEsol, corrected for its size, and set against HSE06's band edges", "program": "VASP 6.6.1, with our DFT code for the band edges and the permittivity, and pydefect 0.10.1 for the correction", "known_error": "Twenty donors' levels were 0.15 eV from measured ones on average, but the seven deeper than 0.1 eV were 0.4 off and the worst 1.4; formation energies were 0.5 eV off for Schottky and Frenkel pairs, nearly all in halides, and a like calculation of neutral oxygen vacancies was 0.8 eV off."}, "notes": ["The remaining notes are on the crystal's structure and ground state.", "The gap in r²SCAN+rVV10 is typically 20 to 30% too narrow, by our tests."], "caution": "Some of these results are doubtful; see the notes after them.", "values": {"host_band_gap_eV": 3.25, "stable_charges": [1, -1], "transition_levels": [{"charges": "+1/-1", "above_valence_band_eV": 1.49, "below_conduction_band_eV": 1.76}], "formation_energy_with_fermi_level_at_valence_band_top_eV": {"+1": -0.37, "-1": 2.6}, "formation_energy_with_fermi_level_in_mid_gap_eV": 0.98, "growth_for_these_energies": {"favours_the_defect": "most", "chemical_potentials_from_elements_at_0_K_eV": {"Cl": -1.47, "S": -0.33}, "in_equilibrium_with": ["solid PS (structure by analogy)", "solid HfCl₄ from the Materials Project"]}}, "structure": {"cell": {"a": 7.678, "b": 11.352, "c": 21.563}, "sites": [["Hf", "8a", 0, 0, 0], ["P", "16b", 0.1121, 0.0615, 0.1615], ["S", "16b", 0.0137, 0.2226, 0.9858], ["S", "16b", 0.0091, 0.2254, 0.1694], ["S", "16b", 0.012, 0.2726, 0.331]], "relaxed_in": "r²SCAN+rVV10", "starting_structure": "a calculated one from the Materials Project"}, "ground_state": {"method": "r²SCAN+rVV10", "program": "our DFT code", "energy_above_hull_meV_per_atom": 0, "magnetic_order": "none"}, "notes_on_the_results": {"notes": ["Charges from +1 to −1 were calculated, in a supercell of 54 atoms whose images lie 11.4 Å apart. There, at one mean-value k-point, away from Γ, VASP relaxed eleven defect structures with PBEsol, and then, with r²SCAN+rVV10, the best at each charge that the defect held. A relaxation stops, often at its first step in the second functional, once it is predicted to gain under 4 meV more in the first or 8 meV in the second, and that gain is counted. One that runs out of steps may have up to 50 meV left. The size correction (after Kumagai and Oba) uses a static permittivity of 5.4 to 10.0 by axis. Of three sites it is on the one that is lowest at a charge of +1, by 0.08 and 0.09 eV in PBEsol. Its other charges were started only there, and on another site its levels may differ.", "Aligned by the mean electrostatic potential, HSE06's valence-band top lies 0.36 eV below r²SCAN+rVV10's, and its conduction-band bottom 0.28 eV above r²SCAN+rVV10's, whose gap is 2.60 eV with the supercell's settings. These values leave out spin–orbit coupling, which hardly changes the ground state's gap. Unless it is said below, a deep level stays put while those edges move, so its depth changes by that edge's shift.", "The level (+1/−1) takes more than one electron at once (negative U), and there the charge 0 lies 0.14 eV higher with its hole self-trapped (and its self-interaction taken out).", "At a charge of +1, it has 1 P at 2.20 Å and 1 Hf at 2.64 Å, where S had 1 P at 2.03 Å and 1 Hf at 2.54 Å. At a charge of −1, it has 1 Hf at 2.36 Å, where S had 1 P at 2.03 Å and 1 Hf at 2.54 Å (of which 1 P is now 3.01 Å away), and lies 1.6 Å off the site, and one S atom has moved 0.9 Å towards the defect's site.", "The following capture's numbers are only for information, and aren't settled, since one of its two states is never stable. At a charge of 0 the defect can capture an electron from the conduction-band bottom, which frees 1.90 eV. The atoms then move, by 10.9 amu^½ Å in mass-weighted distance, and give 1.07 eV to phonons, so the emission peaks at 0.82 eV. Of that relaxation, 0.15 eV is the correction for the cell's size, mostly for the ions' polarisation beyond it. The motion and its forces are only those within the cell. By the forces that set off that motion, the phonons' mean energy is 25 meV, and so the Huang–Rhys factor is 43. That makes the band 0.39 eV wide at half its height in the cold, and 0.58 eV at 300 K. The two states' parabolas cross 0.16 eV up, which is the classical barrier to capture without light. Any error in HSE06's gap passes into these energies. This capture is at the level (0/−1), 1.35 eV above the valence-band top and 1.90 eV below the conduction-band bottom. That isn't among the levels above, since the state at a charge of 0 misses being stable by 0.14 eV where it comes nearest. In that state the hole traps itself. 30% of its orbital is on one P, with 24% in all on two S, 13% on one Cl and 6% on another P nearby. The first P's 2 bonds to S, of 2.06 Å, shorten by 0.05 Å, its bond to P, of 2.22 Å, hardly changes, and its bond to Hf, of 2.90 Å, lengthens by 0.79 Å. The P moves 0.40 Å relative to those neighbours.", "At a charge of −1 at least one starting structure didn't settle, or rearranged the whole cell, and is left out.", "With the Fermi level at the valence-band top, the formation energy is 1.25 eV at a charge of 0. By these runs that charge is never stable.", "Cl₂ is taken as no richer than at 1000 K and 1 bar, and all else is at 0 K. With the Fermi level less than 0.37 eV above the valence-band top, or less than 0.65 eV below the conduction-band bottom, its energy is below zero, so it would form until it had pushed the Fermi level back.", "Only the nearest neighbours are listed, so longer bonds may be left out. HSE06 often makes so wide a gap too narrow, by a few tenths of an eV or, in the widest, by over 2 eV, so levels may lie further from one edge or both than is given, and one just inside the true gap may be missed. The edges' error also passes into the formation energies of charged states, and of those with a shallow or localised carrier.", "Another form of this crystal is 4 meV per atom lower, so this one may be unstable to a distortion that this supercell can't hold."]}, "run_times": {"this_property": ["Our DFT code, r²SCAN single point, 2 runs (18 atoms): 12 s (24 k-points) and 31 s (96 k-points) on 4 vCPUs (AMD EPYC).", "Our DFT code, r²SCAN single point with band energies, 2 runs (18 atoms, 24 k-points): 13 s (bands at 31 k-points) and 16 s (bands at 54 k-points) on 16 vCPUs (AMD EPYC).", "Our DFT code, r²SCAN single point with band energies, 2 runs (18 atoms): 20 s (24 k-points, bands at 10 k-points) and 27 s (63 k-points, bands at 4 k-points) on 4 vCPUs (AMD EPYC).", "Our DFT code, HSE06 single point with band energies (18 atoms, 24 k-points, bands at 4 k-points): 3.0 min on 16 vCPUs (AMD EPYC).", "Our DFT code, r²SCAN DFPT Γ-point phonons, permittivity and Born charges with their ground state (18 atoms, 32 k-points, further k-points of its own for the field's response): 75 s on 16 vCPUs (AMD EPYC).", "pydefect, finite-size charge corrections, 36 runs: 2 to 5 s each on 4 vCPUs, summing to 1.9 min.", "Its runs, timed or not, include those on the perfect crystal, and any on an element, but not those behind its hull of competing phases."]}}